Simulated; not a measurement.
{"formula": "Cu2InAlSeS3", "space_group": "P1", "property": "large polarons", "method": {"name": "r²SCAN, by Fröhlich's model and Feynman's solution of it, from the band masses, the Born charges and the vibrations at Γ", "program": "dft", "known_error": "In our tests on six simple semiconductors and halides, the electrons' coupling lay within 20% of the value that follows from measurements in five (listed by Devreese, arXiv:cond-mat/0004497) and was half of it in CuCl (whose measured phonon we took from memory), and holes, edges of d or f bands and compounds of Pb, Bi or Po weren't tested."}, "notes": ["Spin–orbit coupling is left out. Where an edge is made of the levels of In or Se, other than s levels, it can change that carrier's mass severalfold, and the other values change with the mass.", "Masses are in electron masses, at the polar phonons' energy from each band edge, and α is the Fröhlich coupling. The model leaves out short-range forces, which can trap a carrier whatever its α.", "The remaining notes are on the crystal's structure and ground state.", "r²SCAN puts Cu's and Ag's filled d levels too high, so such a compound's gap is typically 0.6 to 1.1 eV too narrow, and can close."], "caution": "Some of these results are doubtful; see the notes after them.", "structure": {"cell": {"a": 5.475, "b": 5.48, "c": 6.693, "alpha": 113.85, "beta": 114.16, "gamma": 90.2}, "sites": [["Cu", "1a", 0, 0, 0], ["Cu", "1a", 0.2052, 0.7333, 0.4714], ["In", "1a", 0.7319, 0.26, 0.4843], ["Al", "1a", 0.4743, 0.516, 0.9921], ["Se", "1a", 0.5916, 0.1204, 0.7517], ["S", "1a", 0.1283, 0.6495, 0.753], ["S", "1a", 0.3371, 0.392, 0.2228], ["S", "1a", 0.8527, 0.8568, 0.2224]], "relaxed_in": "r²SCAN", "starting_structure": "a calculated one from the Open Quantum Materials Database"}, "values": {"electron_frohlich_coupling": 0.292, "electron_polaron_binding_meV": 11, "electron_polaron_mass_m_e": 0.19, "hole_frohlich_coupling": 0.738, "hole_polaron_binding_meV": 27, "hole_polaron_mass_m_e": 1.1, "mean_longitudinal_polar_phonon_meV": 36}, "ground_state": {"method": "r²SCAN", "program": "dft", "energy_above_hull_meV_per_atom": 25, "magnetic_order": "none"}, "notes_on_the_results": {"notes": ["ε∞ is 7.28 and ε₀ is 9.75, and 1/ε∞ − 1/ε₀, as a mean over directions, is 0.0348. The longitudinal polar modes that screen most lie between 18 and 55 meV.", "Electrons, at Γ: the conductivity mass is 0.18, and α uses ⟨√m⟩² = 0.18. Summed over the polar modes, α is 0.29, and with a mean phonon of 36 meV the length √(ħ/2mω) is 24.3 Å. The polaron is bound by 10.7 meV, and its mass is 0.19.", "Holes, at Γ: the conductivity mass is 0.89, and α uses ⟨√m⟩² = 1.1. Summed over the polar modes, α is 0.74, and with a mean phonon of 36 meV the length √(ħ/2mω) is 9.6 Å. The polaron is bound by 27.2 meV, and its mass is 1.1. With the band's anisotropy, the coupling adds to the polaron's mass, to first order, as α = 1.11 would in a round band. By direction and band, the masses run from about 0.22 to 5.2 or more, so one mass stands for them only roughly.", "Each band within 0.12 eV of an edge is calculated out to 0.4 Å⁻¹ from it, and interpolated smoothly between the calculated directions. The conductivity mass is from the carriers' mean squared speed in those bands, by Boltzmann's weights. Their kT is set to two fifths of the phonons' energy, so that a parabolic band's current would be carried at that energy.", "For the coupling and the range of masses, a band is taken as a parabola in each direction, which understates α and the polaron's mass where it flattens further out. Where it doesn't reach the phonons' energy, the parabola is fitted where it comes nearest to that, and is rough. In the coupling, a split-off band counts by its Boltzmann factor at 300 K, or is left out if it's over 0.04 eV away and flat in some direction. A polaron's mass is the conductivity mass times the factor that Feynman's whole solution gives for the ellipsoid that best fits its band.", "With so narrow a calculated gap, ε∞ and a light band's mass can be far off, and the polarons' values with them."]}, "run_times": {"this_property": ["r²SCAN DFPT Γ-point phonons, permittivity and Born charges with their ground state (8 atoms, 150 k-points, 448-point k-mesh for the density and further k-points of its own for the field's response): 2.3 min on 16 vCPUs (AMD EPYC).", "r²SCAN single point with band energies (8 atoms, 72 k-points, bands at 189 k-points): 11 s on 16 vCPUs (AMD EPYC).", "r²SCAN single point with band energies (8 atoms, 72 k-points, bands at 190 k-points): 61 s on 4 vCPUs (Intel Xeon).", "Together these used 44 vCPU-minutes."]}}